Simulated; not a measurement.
{"formula": "Pd3TlH", "space_group": "Pm-3m", "property": "band gap", "method": {"name": "HSE06, without phonons or spin–orbit coupling, but for the values that name the coupling", "program": "dft", "known_error": "In our tests HSE06 closed several narrow gaps, of up to 0.3 eV, and an optical one of 0.75 eV. A zero can also be false where the real crystal has a lower symmetry."}, "structure": {"cell": {"a": 4.091}, "sites": [["Pd", "3c", 0, 0.5, 0.5], ["Tl", "1a", 0, 0, 0], ["H", "1b", 0.5, 0.5, 0.5]], "relaxed_in": "r²SCAN", "starting_structure": "a calculated one from the Materials Project"}, "values": {"band_gap_eV": 0.0, "band_gap_with_spin_orbit_eV": 0.0}, "ground_state": {"method": "r²SCAN", "program": "dft", "energy_above_hull_meV_per_atom": 0, "band_gap_eV": 0.0, "band_gap_with_spin_orbit_eV": 0.0, "magnetic_order": "none"}, "notes_on_the_results": {"notes": ["When HSE06 is made self-consistent with spin–orbit coupling, there is still no gap."]}, "run_times": {"this_property": ["HSE06 single point, 2 runs (5 atoms, 256 k-points): 8 to 11 s each on 16 vCPUs (AMD EPYC).", "r²SCAN+SOC single point with band energies (5 atoms, 500 k-points, with a search for the band edges over many further k-points): 6 s on 16 vCPUs (AMD EPYC).", "HSE06+SOC single point with band energies (5 atoms, 256 k-points, bands at 1 k-point): 73 s on 16 vCPUs (AMD EPYC).", "Together these used 26 vCPU-minutes."]}}